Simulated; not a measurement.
{"formula": "Pt9AuGa2", "space_group": "P4/mmm", "property": "orbital make-up of the electronic states", "method": {"name": "r²SCAN, with Löwdin's projections of the states", "program": "our DFT code", "known_error": "In our tests on 61 crystals, our DFT code and VASP agreed within 0.05 eV on a centre and 1 point on a share nine times in ten, but another choice of orbitals often changes a share by 10 to 60% of itself, and typically moves a centre by 0.1 eV, or by 0.3 for an early metal's d and 0.7 for a metal's p."}, "notes": ["Our DFT code projects the states on free atoms' orbitals, made orthogonal by Löwdin's method, and our own script averages over energy, so counts and shares are approximate.", "A shell's centre is the mean energy of the middle 80% of its filled states, over all its element's atoms, and its marks are the means around their 10% and 90% points. Its count includes its share of the bonds, so a formally empty shell has one too.", "Energies are from the Fermi level, and states are counted down to −12 eV, or −17 for Ga 4s and Ga 4p. A shell may have gaps between its marks, so its centre is a mean and needn't be a level. Weight in a distant band can pull a mark far out, and the centre too.", "Densities of states are of both spins, and are converged to about 5%, except beside narrow peaks and in dips. Those at the Fermi level are averaged over about 0.1 eV, so beside a steep edge they take in its tail.", "The rest of the states lies in shells that aren't named, such as most elements' outer s, or in no orbital, as between the atoms. Most metals' empty p shells aren't projected on, so their neighbours' counts and shares take in part of that weight.", "These states are calculated without spin–orbit coupling, which would split Au 5d and Pt 5d."], "values": {"filled_shells": {"Pt 5d": {"electrons_per_atom": 9.0, "centre_eV": -3.33, "lower_mark_eV": -6.0, "upper_mark_eV": -0.9}, "Au 5d": {"electrons_per_atom": 9.6, "centre_eV": -4.37, "lower_mark_eV": -6.3, "upper_mark_eV": -1.4}, "Ga 4s": {"electrons_per_atom": 1.2, "centre_eV": -7.3, "lower_mark_eV": -9.8, "upper_mark_eV": -0.9}, "Ga 4p": {"electrons_per_atom": 2.1, "centre_eV": -5.03, "lower_mark_eV": -7.8, "upper_mark_eV": -1.8}}, "states_at_the_fermi_level_per_eV_per_atom": 0.96, "mean_states_per_eV_per_atom_in_ranges_from_the_fermi_level": {"−1.5 to 0 eV": 1.04, "−0.3 to 0 eV": 0.89, "0 to 0.3 eV": 0.77, "0 to 1.5 eV": 0.33}, "shares_at_the_fermi_level_percent": {"Pt 5d": 80, "Au 5d": 4, "Ga 4s": 4, "Ga 4p": 2, "the rest": 11}, "states_at_the_fermi_level_per_eV_per_atom_of_its_element": {"Pt 5d": 1.02, "Au 5d": 0.46, "Ga 4s": 0.2, "Ga 4p": 0.13}}, "structure": {"cell": {"a": 3.925, "c": 11.864}, "sites": [["Pt", "1a", 0, 0, 0], ["Pt", "2e", 0, 0.5, 0.5], ["Pt", "2g", 0, 0, 0.3387], ["Pt", "4i", 0, 0.5, 0.1753], ["Au", "1c", 0.5, 0.5, 0], ["Ga", "2h", 0.5, 0.5, 0.331]], "relaxed_in": "r²SCAN", "starting_structure": "a calculated one from the Alexandria database"}, "ground_state": {"method": "r²SCAN", "program": "our DFT code", "energy_above_hull_meV_per_atom": 49, "magnetic_order": "none"}, "notes_on_the_results": {"notes": ["Within 1.5 eV of the Fermi level the density of states, per eV and atom and averaged over about 0.1 eV, is highest (1.52) at the lower end of that range. Within 1.5 eV of the Fermi level it is lowest (0.089) at +1.15 eV."]}, "run_times": {"this_property": ["Our DFT code, r²SCAN single point with density of states (12 atoms, 243 k-points, 1,734-point k-mesh for the density of states): 47 s on 16 vCPUs (Intel Xeon)."]}}